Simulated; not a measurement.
{"formula": "Ca2Ni3AlP4", "space_group": "P-4m2", "property": "Bader charges", "method": {"name": "r²SCAN, with Bader's analysis of the density", "program": "our DFT code", "known_error": "In our tests on over 100 crystals, our DFT code's and VASP's mean charges of an element differed by 0.01 e in the median, and by about 0.3 e at most, in perchlorates, where our DFT code's match a calculation with all the electrons."}, "notes": ["Sites are numbered by element in the order of the structure's list, and are given only where an element's atoms differ by 0.05 e or more.", "A Bader charge is not an oxidation state: in a salt it's usually smaller, and in an alloy it also counts how the atoms share the space.", "Our own script averages the atoms' charges, and gives any maximum of the density on a bond between two like atoms of a non-metal or metalloid to those atoms.", "Electrons between the atoms, as in an electride, count as an atom's unless the density has a maximum there."], "values": {"mean_charges_e": {"Ca": 1.39, "Ni": -0.12, "Al": 2.11, "P": -1.13}, "charges_of_unlike_sites_e": {"P1": -0.5, "P2": -0.49, "P3": -1.76}, "mean_basin_volumes_Å3": {"Ca": 12.3, "Ni": 12.9, "Al": 5.9, "P": 20.2}}, "structure": {"cell": {"a": 3.948, "c": 9.62}, "sites": [["Ca", "2g", 0, 0.5, 0.2662], ["Ni", "1a", 0, 0, 0], ["Ni", "2g", 0, 0.5, 0.6135], ["Al", "1b", 0.5, 0.5, 0], ["P", "1c", 0.5, 0.5, 0.5], ["P", "1d", 0, 0, 0.5], ["P", "2g", 0, 0.5, 0.8539]], "relaxed_in": "r²SCAN", "starting_structure": "a calculated one from the Alexandria database"}, "ground_state": {"method": "r²SCAN", "program": "our DFT code", "energy_above_hull_meV_per_atom": 104, "magnetic_order": "none"}, "run_times": {"this_property": ["Our DFT code, r²SCAN single point with Bader charges (10 atoms, 588 k-points): 86 s on 4 vCPUs (Intel Xeon)."]}}